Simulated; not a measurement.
{"formula": "TlNpCl5", "space_group": "C2/c", "property": "electric field gradients and quadrupole couplings", "method": {"name": "r²SCAN+U (U = 1 eV on Np)", "program": "dft", "known_error": "In our tests on 74 crystals, none a known magnet or with a U, 83 quadrupole couplings lay typically 10% from the measured ones, but small ones can be far off, and in four salts with nearly degenerate d orbitals Fe's Mössbauer splittings were mostly 1.6 to 3 times too large."}, "notes": ["The gradients are for atoms at rest. Vzz is the tensor's principal value of largest size. A coupling is the size of eQVzz/h, for the isotope's tabulated quadrupole moment Q (Stone, IAEA, INDC(NDS)-0833, 2021). A site's number counts its element's sites in the structure's order.", "Spin–orbit coupling is left out, which can move the gradients at and beside Tl and Np. In our tests it moved some heavy elements' by next to nothing, and Bi's in Bi₂Se₃ by over half.", "We haven't compared a gradient at Tl with measurement, so the known error doesn't cover it.", "The gradients are those of the magnetic state, whose order, uneven filling of the orbitals or slight distortion can give a site a gradient or an asymmetry that the structure's symmetry forbids. Where it makes a site's atoms differ, the largest is given. An NQR line leaves out the hyperfine field of that order, which would split it.", "The remaining notes are on the crystal's structure and ground state.", "The ground state's moments on neptunium are the spins alone, without the orbital moments that spin–orbit coupling brings. The real moments on neptunium, and their order, may be quite different, or they may vanish.", "With spin–orbit coupling a gap in r²SCAN+U is usually too narrow, so it needn't be nearer the real one than the gap without.", "r²SCAN+U can choose the wrong magnetic order, or give one to a crystal that really has none."], "caution": "The crystal's structure or ground state is in some doubt; see the notes after the results.", "structure": {"cell": {"a": 11.951, "b": 8.262, "c": 10.677, "beta": 113.75}, "sites": [["Tl", "4e", 0, 0.4746, 0.25], ["Np", "4a", 0, 0, 0], ["Cl", "4e", 0, 0.0679, 0.25], ["Cl", "8f", 0.0866, 0.2892, 1.0085], ["Cl", "8f", 0.2148, 0.1171, 0.6198]], "relaxed_in": "r²SCAN+U (U = 1 eV on Np)", "starting_structure": "a calculated one from the Alexandria database"}, "values": {"sites": {"Tl": {"Vzz_1e21_V_per_m2": -3.49, "asymmetry": 0.2}, "Np": {"Vzz_1e21_V_per_m2": null}, "Cl1": {"Vzz_1e21_V_per_m2": 8.61, "asymmetry": 0.48, "Vzz_axis": "along c (towards a neighbouring Np)", "isotope": "35Cl", "quadrupole_coupling_size_MHz": 17.0, "highest_NQR_line_MHz": 8.82}, "Cl2": {"Vzz_1e21_V_per_m2": 4.82, "asymmetry": 0.75, "Vzz_axis": "towards a neighbouring Np", "isotope": "35Cl", "quadrupole_coupling_size_MHz": 9.52, "highest_NQR_line_MHz": 5.18}, "Cl3": {"Vzz_1e21_V_per_m2": 6.15, "asymmetry": 0.03, "Vzz_axis": "towards a neighbouring Np", "isotope": "35Cl", "quadrupole_coupling_size_MHz": 12.2, "highest_NQR_line_MHz": 6.08}}}, "ground_state": {"method": "r²SCAN+U", "program": "dft", "energy_above_hull_meV_per_atom": 31, "magnetic_order": "antiferromagnetic", "kind_of_order_is_decided_in_this_method": false}, "notes_on_the_results": {"notes": ["In 10²¹ V/m², Vzz comes out as +33.7 (asymmetry 0.24) at Np. That isn't given as a value, since the f shell may be partly filled, and this calculation can't be relied on for which of its orbitals are filled.", "By Löwdin's projections, Cl1's p orbital along the axis of Vzz holds 1.68 electrons, and the two across it 1.84 each on average; Cl2's p orbital along the axis of Vzz holds 1.71 electrons, and the two across it 1.83 each on average; Cl3's p orbital along the axis of Vzz holds 1.68 electrons, and the two across it 1.83 each on average. These counts move charge from anions to cations, so they compare only between sites with like neighbours, and to about 0.03 electron. In our tests an imbalance of under 0.2 electron followed the gradient poorly.", "The remaining notes are on the crystal's structure and ground state.", "The magnetic order is undecided, since the lowest states are too close to rank with confidence.", "The gap depends on the order: in r²SCAN+U and on the same k-points, another state, with a net moment of 3.0 μB per formula unit, has a gap that is 0.25 eV narrower.", "The electrons with a U may settle in several states, and this is the lowest that a search found in this cell."]}, "run_times": {"this_property": ["r²SCAN+U single point with electric field gradients (14 atoms, 75 k-points, spin-polarised): 63 s on 16 vCPUs (Intel Xeon).", "r²SCAN+U single point (14 atoms, 75 k-points, spin-polarised): 69 s on 16 vCPUs (Intel Xeon).", "Together these used 35 vCPU-minutes."]}}